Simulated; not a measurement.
{"formula": "Ba3NiAu", "space_group": "C2/m", "property": "surface energy and work function", "of": {"face": "(1 0 0)", "termination": "half a plane of Au, with half a plane of Ba at 0.28 Å, half a plane of Ba at 2.48 Å, half a plane of Au at 2.76 Å and Ba at 3.33 Å beneath it as cut"}, "method": {"name": "r²SCAN+rVV10 on a slab", "program": "dft"}, "notes": ["The cut isn't flat, but goes round some atoms.", "The cut breaks 7.1 Ba–Au (3.30 to 3.45 Å) and 2.4 Ba–Ba (4.14 Å) bonds per nm², for the two new faces together.", "The slab is bare and stoichiometric. A learned potential (PET-OMat) chose its cut and starting positions, from which r²SCAN+rVV10 relaxed it.", "The values leave out spin–orbit coupling."], "caution": "Some of these results are doubtful; see the notes after them.", "values": {"surface_energy_J_per_m2": null, "work_function_eV": null}, "structure": {"cell": {"a": 18.977, "b": 4.259, "c": 9.954, "beta": 102.11}, "sites": [["Ba", "4i", 0.0594, 0, 0.3579], ["Ba", "4i", 0.2197, 0, 0.7109], ["Ba", "4i", 0.3949, 0, 0.043], ["Ni", "4i", 0.2373, 0, 0.0253], ["Au", "4i", 0.4256, 0, 0.3821]], "relaxed_in": "r²SCAN+rVV10", "starting_structure": "a calculated one from the Alexandria database", "slab": {"atoms": 40, "thickness_A": 18.6, "surface_cell": {"a": 4.26, "b": 19.91, "gamma": 90.0}}}, "ground_state": {"method": "r²SCAN+rVV10", "program": "dft", "energy_above_hull_meV_per_atom": 45, "magnetic_order": "antiferromagnetic"}, "notes_on_the_results": {"notes": ["The slab, or the cell that it's set against, may not have kept the crystal's state of spins and orbitals. So its figures are unreliable, and none is given as a value.", "The remaining notes are on the crystal's structure and ground state.", "DFT often gives a metal weak moments that the real one lacks, so this one's may not be real."], "on_the_method": {"known_error": "None applies, since it gives no value."}}, "run_times": {"this_property": ["The learned potential PET-OMat, first guess at the structure, which DFT may not use (20 atoms): 9 s on 4 vCPUs (AMD EPYC).", "The learned potential PET-OMat, screening and relaxations of candidate slabs, 4 runs: from 42 s (at most 96 atoms, 1 face) to 5.8 min (at most 96 atoms, 13 faces) on 16 vCPUs (AMD EPYC), summing to 8.6 min.", "r²SCAN+rVV10 relaxation in a fixed cell, 3 runs (spin-polarised, cell with vacuum): from 5.8 min (40 atoms, 18 k-points, 5 steps) to 17 min (40 atoms, 18 k-points, 6 steps) on 16 vCPUs (Intel Xeon), summing to 35 min.", "r²SCAN+rVV10 single point, 6 runs (spin-polarised): from 4.0 min to 13 min (both of those: 40 atoms, 39 k-points, cell with vacuum) on 16 vCPUs (Intel Xeon), summing to 51 min.", "Together these used 25 vCPU-hours.", "These runs were for 3 cuts of its faces together."]}}